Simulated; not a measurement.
{"formula": "Cs3NaTh2Se6", "space_group": "C2/m", "property": "electric field gradients and quadrupole couplings", "method": {"name": "r²SCAN+rVV10", "program": "dft", "known_error": "In our tests on 74 crystals, 83 quadrupole couplings of various elements lay typically 10% from the measured ones, and within 25% four times in five, though small ones can be far off."}, "notes": ["The gradients are for atoms at rest. Vzz is the tensor's principal value of largest size. A coupling is the size of eQVzz/h, for the isotope's tabulated quadrupole moment Q (Stone, IAEA, INDC(NDS)-0833, 2021). A site's number counts its element's sites in the structure's order.", "Spin–orbit coupling is left out, which can move the gradients at and beside Th. In our tests it moved some heavy elements' by next to nothing, and Bi's in Bi₂Se₃ by over half.", "We haven't compared a gradient at Th with measurement, so the known error doesn't cover it.", "The remaining notes are on the crystal's structure and ground state.", "The gap in r²SCAN+rVV10 is typically 20 to 30% too narrow, by our tests."], "caution": "Some of these results are doubtful; see the notes after them.", "values": {"sites": {"Cs1": {"Vzz_1e21_V_per_m2": -13.6, "asymmetry": 0.16, "isotope": "133Cs", "quadrupole_coupling_size_MHz": 1.12, "highest_NQR_line_MHz": 0.24}, "Cs2": {"Vzz_1e21_V_per_m2": -13.0, "asymmetry": 0.03, "isotope": "133Cs", "quadrupole_coupling_size_MHz": 1.08, "highest_NQR_line_MHz": 0.23}, "Na": {"Vzz_1e21_V_per_m2": 0.29, "asymmetry": 0.56, "Vzz_axis": "at 69° to its shortest bond (to Se)", "isotope": "23Na", "quadrupole_coupling_size_MHz": 0.733, "highest_NQR_line_MHz": 0.386}, "Th": {"Vzz_1e21_V_per_m2": 7.26, "asymmetry": 0.12, "isotope": "229Th", "quadrupole_coupling_size_MHz": 546, "highest_NQR_line_MHz": 163}, "Se1": {"Vzz_1e21_V_per_m2": 0.95, "asymmetry": 0.27}, "Se2": {"Vzz_1e21_V_per_m2": -0.9, "asymmetry": 0.88}}}, "structure": {"cell": {"a": 7.583, "b": 13.135, "c": 8.669, "beta": 106.68}, "sites": [["Cs", "2a", 0, 0, 0], ["Cs", "4g", 0, 0.3442, 0], ["Na", "2d", 0, 0.5, 0.5], ["Th", "4h", 0, 0.1674, 0.5], ["Se", "4i", 0.2103, 0, 0.6875], ["Se", "8j", 0.2423, 0.3221, 0.6945]], "relaxed_in": "r²SCAN+rVV10", "starting_structure": "a calculated one from the Alexandria database"}, "ground_state": {"method": "r²SCAN+rVV10", "program": "dft", "energy_above_hull_meV_per_atom": 0, "magnetic_order": "none"}, "notes_on_the_results": {"notes": ["Where the asymmetry is near 1, Vzz's sign and axis say little."]}, "run_times": {"this_property": ["r²SCAN+rVV10 single point with electric field gradients (12 atoms, 100 k-points): 21 s on 16 vCPUs (Intel Xeon)."]}}